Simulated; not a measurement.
{"property": "core-level binding energies and their shifts (XPS)", "surface": "amorphous Al₂O₃ with 7.2 OH per nm²", "species": "MoOCl4 (tetrachlorooxomolybdenum), adsorbed whole. Its Mo is bonded to 1 O of the surface. It accepts 3 hydrogen bonds.", "structure_from": "r²SCAN+rVV10 in our DFT code relaxed it, after a search with a learned potential. It's the lowest structure found in which the adsorbate stays whole, and its reactions, which may lead lower, weren't searched for. In that functional it lies at -1.60 eV from the clean slab and the free adsorbate.", "series": ["Core levels after adsorption of compounds of Mo on amorphous Al₂O₃ with 7.2 OH per nm², changing the ligands", "Core levels after adsorption of MoOCl4 on hydroxylated amorphous oxides, changing the oxide"], "slab": "The slab was cut from a glass that the learned potential PET-MAD-S 1.6 quenched from the melt, and that r²SCAN+rVV10 relaxed to zero stress. Its lower part is held, and carries three split water molecules. That potential placed the water, and annealed the slab, and r²SCAN+rVV10 then chose among several forms. Here its cell has 36 Al, 62 O, 14 H, Mo and 4 Cl in all, on 1.11 nm², which makes 0.90 of the added species per nm². This is one patch of 1.1 nm² of one glass, whose sites differ from each other and from other patches'. The clean face is metastable, as a rearranged form of a slab of 111 atoms lies about 1.0 eV lower in r²SCAN+rVV10.", "definition": "A binding energy is the energy that takes one electron out of that atom's core shell, with the other electrons relaxed and the nuclei held, as in the main line of an X-ray photoelectron spectrum (XPS). It counts from the clean face's vacuum level, with the substrate's own lines held where they are on the clean face, as spectra are aligned in practice. A measured spectrum counts from the sample's Fermi level, and so lies several eV lower, so it's the distances between the lines here, the substrate's included, that compare with one. A shift is this line less the other, so that a positive one is a higher binding energy. Its initial-state part is the change in the depth of the shell's Kohn–Sham level without a hole, and its final-state part is the rest, which is negative where the hole is better screened. Satellites, multiplets and vibrations are left out.", "method": "Plane-wave PAW DFT in VASP 6.6.1, in r²SCAN, HSE06 and PBEsol, all on that one structure, with a cutoff of 450 eV, real-space projectors, Gaussian smearing of 0.05 eV, the Γ point, and the Coulomb kernel cut off across the vacuum. The PAW files are Al_GW, O, H, Mo_sv and Cl_GW. Each energy is the difference of two self-consistent total energies, with and without the hole (ΔSCF). The hole is spherical and has no spin, and the rest of the core is frozen. The runs have no spin. The electron leaves the slab. Our own classical correction turns the thin slab, with a hole in every cell, into a thick solid with one hole. It treats the hole as a charge in a layered dielectric (after Komsa and Pasquarello, Phys. Rev. Lett. 110, 095505, 2013), whose permittivity is the slab's own answer to a field in r²SCAN. With a hole the bands' fillings are held, with few or no empty bands, so VASP's warnings of too few bands and of their order are expected. The energy is minimised until a step gains under 3 meV, or for at most 16 steps (twice, if those still gain over 30), in PBEsol from the ground state's orbitals, and then in each other functional from the last one's. That aims at the state which grows out of the ground state, though where the hole pulls an empty level down, electrons can drift into it. Charges are Bader's, from critic2, and count the hole's own. They're only a rough guide to a shift, since a hole makes its atom's basin swell, and the border between two atoms of one element moves easily. So a species' gain of Bader electrons overstates what the hole draws from the slab, most of all where its atom is bonded to the surface. A bond here is a distance within about 0.4 Å of the sum of two covalent radii.", "scale": "", "known_errors": "Our lab check was on OH, water and small molecules on oxides, half of them on TiO₂. r²SCAN missed 14 measured shifts between two lines of one element in one sample by 0.30 eV on average, or 11% of their mean size (HSE06 by 0.31 eV and PBEsol by 0.29 eV), and by 1.1 at most, and had the right sign in 14 of the 14 of 0.2 eV or more. It missed 4 distances between lines of unlike elements by 0.34 eV on average, or 0.16% (HSE06 by 0.26 eV and PBEsol by 0.53 eV), and by 0.5 at most. That met our own marks. It had no case like this one, with such a species on this sort of substrate, so these values' errors may be larger. A transition metal's own line in a compound is less sure: r²SCAN missed 6 measured shifts of Ti, Cr, Fe and Co between gases by 0.45 eV on average, or 18% (HSE06 by 0.30 eV). The scale of Mo and Al is set in a metallic crystal, and carries over to other materials less well. On such scales r²SCAN's binding energies of gases were off from measurements by -0.1 to +0.1 eV for Sn, -1.2 to -0.3 eV for Ti, -1.1 to -0.3 eV for Cr, +0.3 to +0.4 eV for Fe and +0.2 to +0.9 eV for Co (at most 0.3%), and no other element was tested. A distance between such a line and another element's has that error too, and shifts between like compounds should be surer. On the molecules by which we chose the PAW files, r²SCAN's shifts differed on average from those of all-electron PySCF, whose whole core relaxes, by 0.17 eV for Mo (3%; 4 molecules; 0.04 eV in the final-state part alone), 0.09 eV for Cl (3%; 7 molecules; 0.03 eV in the final-state part alone), 0.03 eV for O (2%; 8 molecules; 0.05 eV in the final-state part alone) and 0.15 eV for Al (6%; 6 molecules; 0.09 eV in the final-state part alone). In tests on a few insulators and semiconductors, a line moved by 0.03 eV on average and 0.16 at most with the holes twice as far apart, at the same coverage (21 holes, in PBEsol); by 0.03 eV on average and 0.10 at most with a thicker slab (9 holes, in PBEsol); by 0.01 eV on average and 0.08 at most with a finer k-mesh (15 holes, in PBEsol); by 0.03 eV on average and 0.13 at most with a cutoff of 600 eV and exact projectors (9 holes, in r²SCAN). Between our thin slabs of one compound, the distance of the substrate's own lines from each other varies by up to about 0.4 eV (0.7 in SrTiO₃). No shift of a surface species from a free molecule was checked against measurements, and such a one also has the error of the face's vacuum level. The lines are for this coverage, and include the field of the species in the other cells. In three PBEsol tests outside metals, a quarter of the coverage moved a line by 0.14 to 0.37 eV, or 14 to 27% of the species' change to the vacuum level. A line also depends on its structure: bonds 0.02 Å shorter moved one molecule's Hf 4f by 0.22 eV.", "substrate": {"about": "Its own lines are of a hole on one atom near the clean slab's middle, which is only 5 Å under its outermost atoms, moved by their initial-state shifts to the mean of that element's atoms there.", "binding_energy_eV": {"Al 2p3/2": {"r²SCAN": 79.2, "HSE06": 79.16, "PBEsol": 78.93}, "O 1s": {"r²SCAN": 536.03, "HSE06": 535.99, "PBEsol": 536.04}}, "standard_deviation_of_those_atoms'_levels_in_r²SCAN_eV": {"Al": 0.38, "O": 0.44}, "electronic_permittivity_in_the_slab's_middle_in_r²SCAN": 2.8, "change_of_the_vacuum_level_from_the_clean_face's_in_r²SCAN_eV": 0.71}, "lines": [{"line": "Mo 3d5/2", "atom": "Mo1", "which_is": "Mo in MoOCl4, bonded to O and 4 Cl, and to O of the surface", "atoms_like_it_with_itself": 1, "bond_lengths_ang": {"O": [1.66], "Cl": [2.3, 2.31, 2.35, 2.37], "surface O": [2.22]}, "height_over_the_clean_face's_outermost_heavy_atom_ang": 1.2, "rerun": "So r²SCAN and HSE06 were run again from r²SCAN's own ground state, which stops sooner, with less of that transfer, and those are the values here. Where a transfer is real, the first value may be the better one. PBEsol's correction for the images takes the new dipole too. At first r²SCAN gave 237.55 eV.", "doubt": "Its energy was slow to settle, probably as electrons drifted into a level that the hole pulls down. So every functional's value may include some or all of that transfer, and a measured line may be split, or lie higher. ", "binding_energy_eV": {"r²SCAN": 238.28, "HSE06": null, "PBEsol": 237.57}, "why_null": {"HSE06": "Its electrons went on drifting, and so no longer fit the correction for the hole's images, which is r²SCAN's."}, "shifts": [{"from": "free MoOCl4's Mo bonded to O and 4 Cl", "eV": {"r²SCAN": -1.8, "PBEsol": -1.96}, "initial-state_part_in_r²SCAN_eV": -0.61, "final-state_part_in_r²SCAN_eV": -1.19}], "in_r²SCAN": {"bader_charge_without_and_with_the_hole_e": [2.44, 2.06], "species'_gain_of_bader_electrons_with_the_hole": 0.42, "correction_for_the_hole's_images_already_included_eV": 3.06}}, {"line": "Cl 2p3/2", "atom": "Cl2", "which_is": "Cl in MoOCl4, bonded to Mo", "atoms_like_it_with_itself": 4, "bond_lengths_ang": {"Mo": [2.35]}, "hydrogen_bonds": ["accepted from O, 2.50 Å from the H", "accepted from O, 2.58 Å from the H"], "height_over_the_clean_face's_outermost_heavy_atom_ang": 1.4, "rerun": "So r²SCAN and HSE06 were run again from r²SCAN's own ground state, which stops sooner, with less of that transfer, and those are the values here. Where a transfer is real, the first value may be the better one. PBEsol's correction for the images takes the new dipole too. At first r²SCAN gave 203.79 eV.", "doubt": "Its energy was slow to settle, probably as electrons drifted into a level that the hole pulls down. So every functional's value may include some or all of that transfer, and a measured line may be split, or lie higher. ", "binding_energy_eV": {"r²SCAN": 204.18, "HSE06": 204.26, "PBEsol": 204.12}, "shifts": [{"from": "free MoOCl4's Cl bonded to Mo", "eV": {"r²SCAN": -1.61, "HSE06": -1.58, "PBEsol": -1.69}, "initial-state_part_in_r²SCAN_eV": -0.79, "final-state_part_in_r²SCAN_eV": -0.82}], "in_r²SCAN": {"bader_charge_without_and_with_the_hole_e": [-0.49, 0.08], "species'_gain_of_bader_electrons_with_the_hole": 0.15, "range_of_the_like_atoms'_initial-state_shifts_from_this_one_eV": [-0.09, 0.13], "correction_for_the_hole's_images_already_included_eV": 3.1}}, {"line": "O 1s", "atom": "O3", "which_is": "O in MoOCl4, bonded to Mo", "atoms_like_it_with_itself": 1, "bond_lengths_ang": {"Mo": [1.66]}, "height_over_the_clean_face's_outermost_heavy_atom_ang": 2.6, "rerun": "So r²SCAN and HSE06 were run again from r²SCAN's own ground state, which stops sooner, with less of that transfer, and those are the values here. Where a transfer is real, the first value may be the better one. PBEsol's correction for the images takes the new dipole too. At first r²SCAN gave 536.77 eV.", "doubt": "Its energy was slow to settle, probably as electrons drifted into a level that the hole pulls down. So every functional's value may include some or all of that transfer, and a measured line may be split, or lie higher. ", "binding_energy_eV": {"r²SCAN": 537.01, "HSE06": 537.24, "PBEsol": 536.91}, "shifts": [{"from": "the substrate's own line", "eV": {"r²SCAN": 0.98, "HSE06": 1.25, "PBEsol": 0.87}, "initial-state_part_in_r²SCAN_eV": 2.49, "final-state_part_in_r²SCAN_eV": -1.51}, {"from": "free MoOCl4's O bonded to Mo", "eV": {"r²SCAN": -2.11, "HSE06": -1.99, "PBEsol": -2.2}, "initial-state_part_in_r²SCAN_eV": -0.99, "final-state_part_in_r²SCAN_eV": -1.12}], "in_r²SCAN": {"bader_charge_without_and_with_the_hole_e": [-0.65, -0.46], "species'_gain_of_bader_electrons_with_the_hole": 0.27, "correction_for_the_hole's_images_already_included_eV": 3.1}}, {"line": "O 1s", "atom": "O4", "which_is": "surface O bonded to H and Al, and to Mo of the species", "atoms_like_it_with_itself": 1, "bond_lengths_ang": {"H": [0.96], "Al": [1.87], "species Mo": [2.22]}, "height_over_the_clean_face's_outermost_heavy_atom_ang": -0.5, "binding_energy_eV": {"r²SCAN": 536.95, "HSE06": 536.99, "PBEsol": 536.92}, "shifts": [{"from": "the substrate's own line", "eV": {"r²SCAN": 0.92, "HSE06": 1.0, "PBEsol": 0.87}, "initial-state_part_in_r²SCAN_eV": 0.65, "final-state_part_in_r²SCAN_eV": 0.27}], "in_r²SCAN": {"bader_charge_without_and_with_the_hole_e": [-1.39, null], "correction_for_the_hole's_images_already_included_eV": 2.98}}], "agreement_of_the_functionals": {"shifts_whose_sign_they_agree_on": 5, "shifts_whose_sign_they_disagree_on": 0, "their_mean_span": "0.20 eV, or 13% of the shifts' mean size"}, "clean_face's_top_atoms'_binding_energies_in_r²SCAN_eV": ["O bonded to H and 2 Al, 1.3 Å deep: 537.32", "O bonded to H and 2 Al, 2.4 Å deep: 537.54", "O bonded to H and Al, 0.0 Å deep: 536.31", "O bonded to H and Al, 0.5 Å deep: 537.19", "O bonded to H and 3 Al, 2.9 Å deep: 537.35", "O bonded to 3 Al, 2.8 Å deep: 535.97", "O bonded to 3 Al, 2.8 Å deep: 536.76", "O bonded to 2 Al, 2.5 Å deep: 535.84"], "structure": {"about": "In Å, with z along the outward normal. The atoms with lines are numbered, and the rest of the species and the slab's nearest atoms follow.", "cell_ang": [[10.363, 0.0, 0.0], [-0.074, 10.699, 0.0], [0.0, 0.0, 24.0]], "atoms": ["Mo1 0.00 0.00 0.00", "Cl2 -1.97 -1.27 0.11", "O3 -0.29 0.93 1.34", "O4 0.43 -1.28 -1.77", "Cl 1.16 -1.70 1.05", "Cl 2.06 1.04 -0.55", "Cl -1.00 1.32 -1.60", "H 0.79 -2.11 -1.47", "Al 0.19 -1.31 -3.63", "H 1.42 0.42 -2.66", "H -1.80 -1.48 -2.37", "O 1.29 0.24 -3.61", "H -3.97 -0.10 -1.01", "O -1.64 -1.61 -3.32", "O 0.84 -3.07 -3.66", "H -6.12 2.78 -1.42", "O -3.07 3.60 -1.19", "O -4.56 -0.26 -1.75", "O -3.72 1.99 -3.58", "H -2.53 4.34 -0.94", "H -4.45 -2.06 -2.19", "O -1.79 0.57 -5.00", "O -5.53 2.61 -2.15"]}, "run_times": ["the ground state of a slab in VASP, in PBEsol and then r²SCAN and then HSE06, with its answer to a field (117 atoms): 707 s on 16 vCPUs (AMD EPYC).", "a core hole of a slab in VASP, in PBEsol and then r²SCAN and then HSE06, 4 runs (117 atoms): 508 to 1,382 s each on 16 vCPUs (AMD EPYC, Intel Xeon).", "a core hole of a slab in VASP, in r²SCAN and then HSE06, 3 runs (117 atoms): 765 to 1,539 s each on 16 vCPUs (AMD EPYC)."]}